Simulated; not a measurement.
{"formula": "K3SbO4", "space_group": "P2/c", "property": "orbital make-up of the electronic states", "method": {"name": "r²SCAN, with Löwdin's projections of the states", "program": "our DFT code", "known_error": "In our tests on 61 crystals, our DFT code and VASP agreed within 0.05 eV on a centre and 1 point on a share nine times in ten, but another choice of orbitals often changes a share by 10 to 60% of itself, and typically moves a centre by 0.1 eV, or by 0.3 for an early metal's d and 0.7 for a metal's p."}, "notes": ["Our DFT code projects the states on free atoms' orbitals, made orthogonal by Löwdin's method, and our own script averages over energy, so counts and shares are approximate.", "A shell's centre is the mean energy of the middle 80% of its filled states, over all its element's atoms, and its marks are the means around their 10% and 90% points. Its count includes its share of the bonds, so a formally empty shell has one too.", "What a shell has below the lowest energy that is counted, as in the 2s bands of N, O and F, is left out, so its count can be short.", "Energies are from the valence-band top, and states are counted down to −12 eV, or −17 for K 3p and Sb 5s. A shell may have gaps between its marks, so its centre is a mean and needn't be a level. Weight in a distant band can pull a mark far out, and the centre too.", "The shares of the highest filled and the lowest empty state are means over any states that are degenerate with them. Those within 0.3 eV can differ, since a flatter band nearby can outweigh that state.", "These states are calculated without spin–orbit coupling, which would split Sb 5p.", "The remaining notes are on the crystal's structure and ground state.", "A real form can lie above another if it is made at high pressure or temperature. DFT can also misrank two forms, as r²SCAN puts rutile above anatase, and hcp Co above bcc.", "The gap in r²SCAN is typically 20 to 30% too narrow, by our tests."], "caution": "Some of these results are doubtful; see the notes after them.", "structure": {"cell": {"a": 6.543, "b": 7.357, "c": 5.671, "beta": 108.36}, "sites": [["K", "2e", 0, 0.1058, 0.25], ["K", "2e", 0, 0.6173, 0.25], ["K", "2f", 0.5, 0.3904, 0.25], ["Sb", "2f", 0.5, 0.8863, 0.25], ["O", "4g", 0.2914, 0.2958, 0.5705], ["O", "4g", 0.3322, 0.0877, 0.0071]], "relaxed_in": "r²SCAN", "starting_structure": "a calculated one from the Materials Project"}, "values": {"filled_shells": {"K 3p": {"electrons_per_atom": 6.0, "centre_eV": -12.26, "lower_mark_eV": -13.3, "upper_mark_eV": -11.5}, "Sb 5s": {"electrons_per_atom": 0.8, "centre_eV": -7.3, "lower_mark_eV": -9.5, "upper_mark_eV": -6.2}, "Sb 5p": {"electrons_per_atom": 1.1, "centre_eV": -3.78, "lower_mark_eV": -4.6, "upper_mark_eV": -2.4}, "O 2p": {"electrons_per_atom": 5.2, "centre_eV": -1.51, "lower_mark_eV": -4.5, "upper_mark_eV": -0.3}}, "shares_within_0.3_eV_of_the_valence_band_top_percent": {"O 2p": 96, "the rest": 4}, "shares_within_0.3_eV_of_the_conduction_band_bottom_percent": {"O 2p": 19, "Sb 5s": 13, "the rest": 68}, "shares_of_the_highest_filled_state_percent": {"O 2p": 96, "the rest": 4}, "shares_of_the_lowest_empty_state_percent": {"O 2p": 16, "Sb 5s": 12, "the rest": 72}}, "ground_state": {"method": "r²SCAN", "program": "our DFT code", "energy_above_hull_meV_per_atom": 37, "magnetic_order": "none"}, "notes_on_the_results": {"notes": ["The highest energy at which K 3p holds most of the states is −11.38 eV, and the next band begins 3.15 eV above that.", "The rest of the states lies in shells that aren't named, such as most elements' outer s, or in no orbital, as between the atoms. At the conduction-band bottom it is so large that the named shells are a poor description. Most metals' empty p shells aren't projected on, so their neighbours' counts and shares take in part of that weight.", "The remaining notes are on the crystal's structure and ground state.", "The crystal lies 37 meV per atom above another structure of this formula, one built by analogy with a form of K₃BiO₄, in space group P-1."]}, "run_times": {"this_property": ["Our DFT code, r²SCAN single point with density of states (16 atoms, 80 k-points, 792-point k-mesh for the density of states): 43 s on 16 vCPUs (AMD EPYC)."]}}